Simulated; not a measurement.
{"formula": "Pt5Cu2Au", "space_group": "Pbam", "property": "electric field gradients and quadrupole couplings", "method": {"name": "r²SCAN", "program": "dft", "known_error": "These runs use's own PAW data, which differ from the ground state's."}, "notes": ["The gradients are for atoms at rest. Vzz is the tensor's principal value of largest size. A coupling is the size of eQVzz/h, for the isotope's tabulated quadrupole moment Q (Stone, IAEA, INDC(NDS)-0833, 2021). A site's number counts its element's sites in the structure's order.", "Spin–orbit coupling is left out, which can move the gradients at and beside Pt and Au. In our tests it moved some heavy elements' by next to nothing, and Bi's in Bi₂Se₃ by over half."], "caution": "Some of these results are doubtful; see the notes after them.", "values": {"sites": {"Pt1": {"Vzz_1e21_V_per_m2": -4.65, "asymmetry": 0.04}, "Pt2": {"Vzz_1e21_V_per_m2": -4.51, "asymmetry": 0.44}, "Pt3": {"Vzz_1e21_V_per_m2": -3.76, "asymmetry": 0.14}, "Cu": {"Vzz_1e21_V_per_m2": null}, "Au": {"Vzz_1e21_V_per_m2": -8.23, "asymmetry": 0.0, "Vzz_axis": "at 86° to its shortest bond (to Cu)", "isotope": "197Au", "quadrupole_coupling_size_MHz": 109, "highest_NQR_line_MHz": 54.5}}}, "structure": {"cell": {"a": 5.496, "b": 10.966, "c": 3.903}, "sites": [["Pt", "2a", 0, 0, 0], ["Pt", "4g", 0.0125, 0.2475, 0], ["Pt", "4h", 0.2411, 0.871, 0.5], ["Cu", "4h", 0.2451, 0.6245, 0.5], ["Au", "2c", 0, 0.5, 0]], "relaxed_in": "r²SCAN", "starting_structure": "a calculated one from the Alexandria database"}, "ground_state": {"method": "r²SCAN", "program": "dft", "energy_above_hull_meV_per_atom": 44, "magnetic_order": "none"}, "notes_on_the_results": {"notes": ["In 10²¹ V/m², Vzz comes out as +0.17 (asymmetry 0.68) at Cu. That isn't given as a value, since it changes much with the k-points.", "Among the atoms of Au, Vzz lies along 2 different directions.", "By Löwdin's projections in the DFT code, Au's d orbitals hold 9.65 electrons, and dxy + dx²−y² − (dxz + dyz)/2 − dz² is +0.04, with z along the axis of Vzz. These counts move charge from anions to cations, so they compare only between sites with like neighbours, and to about 0.03 electron. A positive imbalance makes Vzz more positive, but uneven p orbitals, which aren't counted, often outweigh it.", "The gradient at Pt1, Pt2 and Pt3 is what is left of large parts that cancel.", "The gradient at Au is less sure than the known error says. Those of linear gold(I) were 11 to 38% too small, and those of square-planar gold(III) up to 1.9 mm/s off, most of all where the measured one is near zero.", "At Pt1, Pt2 and Pt3, a coarser mesh of k-points may change the gradient by up to a quarter, or by 0.04 × 10²¹ V/m² where it is small.", "We haven't compared a gradient at Pt1, Pt2 and Pt3 with measurement, so the known error doesn't cover it."]}, "run_times": {"this_property": ["r²SCAN single point with electric field gradients (16 atoms, 800 k-points): 2.3 min on 4 vCPUs (Intel Xeon).", "r²SCAN single point with electric field gradients on a coarser k-mesh as a check (16 atoms, 378 k-points): 95 s on 4 vCPUs (Intel Xeon).", "r²SCAN single point (16 atoms, 378 k-points): 41 s on 16 vCPUs (Intel Xeon).", "Together these used 27 vCPU-minutes."]}}